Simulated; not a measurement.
{"formula": "Mg6TiO8", "space_group": "Fm-3m", "property": "elastic stiffness", "method": {"name": "r²SCAN, from the stresses under strains of about 1% with the atoms relaxed, at 0 K", "program": "dft", "known_error": "In our tests of r²SCAN on semiconductors and insulators without moments, the bulk modulus was typically 6% from the measured one (167 crystals), and the shear modulus 4%, mostly too high (57)."}, "notes": ["The constants are the independent ones, in Voigt's notation.", "The first three moduli are a polycrystal's, as Hill's means of Reuss's and Voigt's bounds, and they give the sound speeds and the Debye temperature. The hydrostatic bulk modulus is a single crystal's, in the limit of zero pressure. The minimum conductivity is Cahill's estimate of what vibrations alone would carry in the same solid fully disordered, at high temperature, and isn't the crystal's.", "An elastically stable crystal can still have unstable vibrations.", "The remaining notes are on the crystal's structure and ground state.", "In a wide-gap oxide of Ti, V, Nb, Ta, Mo or W, the gap in r²SCAN is typically 0 to 15% below the measured edge of absorption, by our tests."], "values": {"bulk_modulus_GPa": 148, "shear_modulus_GPa": 109, "young_modulus_GPa": 263, "poisson_ratio": 0.2, "elastically_stable": true, "elastic_constants_GPa": {"C11": 262, "C12": 91.0, "C44": 128}, "density_g_per_cm3": 3.57, "hydrostatic_bulk_modulus_GPa": 148, "bulk_modulus_bounds_GPa": [148, 148], "shear_modulus_bounds_GPa": [107, 111], "universal_anisotropy_index": 0.2, "bulk_over_shear_modulus": 1.36, "young_moduli_along_x_y_z_GPa": [215, 215, 215], "linear_compressibilities_along_x_y_z_per_TPa": [2.25, 2.25, 2.25], "longitudinal_sound_speed_km_per_s": 9.06, "transverse_sound_speed_km_per_s": 5.53, "mean_sound_speed_km_per_s": 6.1, "debye_temperature_K": 844, "minimum_lattice_thermal_conductivity_W_per_m_K": 2.4}, "structure": {"cell": {"a": 8.427}, "sites": [["Mg", "24d", 0, 0.25, 0.25], ["Ti", "4a", 0, 0, 0], ["O", "8c", 0.25, 0.25, 0.25], ["O", "24e", 0.2319, 0, 0]], "relaxed_in": "r²SCAN", "starting_structure": "a calculated one, made by putting other elements into a structure from the Materials Project or the Crystallography Open Database and relaxing it with the learned potential PET-OMat"}, "ground_state": {"method": "r²SCAN", "program": "dft", "energy_above_hull_meV_per_atom": 32, "magnetic_order": "none"}, "run_times": {"this_property": ["r²SCAN relaxation in a fixed cell for the elastic constants, 2 runs (15 atoms, 5×5×5 k-mesh, 3 steps): 7 to 9 s each on 16 vCPUs (AMD EPYC)."]}}